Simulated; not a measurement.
{"formula": "MnOF", "space_group": "C2", "property": "magnetic ordering temperature, exchange couplings and magnons", "method": {"name": "r²SCAN+U (U = 1.7 eV on Mn) fit to collinear orders' energies, with a classical Monte Carlo", "program": "The DFT code and UppASD 6.0.2", "known_error": "On oxides and fluorides with a U it was mostly too low, and came within a quarter of the measured ordering temperature for 7 of 9 in our first test but only 1 of 11 in a second, where it gave 0.1 to 2 times the measured one, and it was far too high for a ferromagnetic iodide."}, "notes": ["The couplings are from the energies of collinear orders, with the relaxed crystal held. 35 runs were made, in cells of up to 48 atoms. The k-meshes have 72 to 144 points.", "The Curie–Weiss temperature is much rougher than an ordering temperature, and can have the wrong sign where couplings compete.", "A coupling's neighbours are the number of such pairs that an atom of its first site has, on average.", "With the same couplings, quantum spins S would have mean-field and Curie–Weiss temperatures (S + 1)/S times as large as these classical ones.", "With a U the couplings and magnons may still be too strong. Classical spins order too low, which can hide that in the temperature.", "An element's sites are numbered as they come in the structure.", "The remaining notes are on the crystal's structure and ground state.", "In our tests on oxides, the gap in r²SCAN with a U missed measured ones by 0.5 eV on average, and was about as often too wide as too narrow.", "r²SCAN+U can choose the wrong magnetic order, or give one to a crystal that really has none."], "structure": {"cell": {"a": 6.419, "b": 6.446, "c": 12.546, "beta": 90.16}, "sites": [["Mn", "2a", 0, 0, 0], ["Mn", "2b", 0, 0.0759, 0.5], ["Mn", "4c", 0.0005, 1.0109, 0.7487], ["Mn", "4c", 0.0304, 0.5479, 0.6235], ["Mn", "4c", 0.0314, 0.5372, 0.1247], ["O", "2a", 0, 0.7033, 0], ["O", "2b", 0, 0.3694, 0.5], ["O", "4c", 0.0074, 0.7217, 0.7449], ["O", "4c", 0.174, 0.0482, 0.3753], ["O", "4c", 0.1783, 0.0136, 0.8766], ["F", "2a", 0, 0.2994, 0], ["F", "2b", 0, 0.7743, 0.5], ["F", "4c", 0.0092, 0.3187, 0.2398], ["F", "4c", 0.2278, 0.0502, 0.6253], ["F", "4c", 0.2303, 0.011, 0.1245]], "relaxed_in": "r²SCAN+U (U = 1.7 eV on Mn)", "starting_structure": "a calculated one from the Materials Project"}, "values": {"curie_temperature_K": 135, "mean_field_temperature_K": 196, "curie_weiss_temperature_K": 193, "model_keeps_the_order": true, "magnon_bandwidth_meV": 40, "spin_wave_stiffness_meV_Å2": 41, "exchange_stiffness_pJ_per_m": 2.0, "mean_spins_with_what_they_induce_μB": {"Mn1": 4.0, "Mn2": 4.0, "Mn3": 4.0, "Mn4": 4.0, "Mn5": 4.0}, "chief_couplings": [{"pair": "Mn4–Mn4", "distance_Å": 3.12, "neighbours": 1, "J_meV": 9.0}, {"pair": "Mn2–Mn3", "distance_Å": 3.15, "neighbours": 2, "J_meV": 11.2}, {"pair": "Mn5–Mn5", "distance_Å": 3.15, "neighbours": 1, "J_meV": 16.0}, {"pair": "Mn1–Mn3", "distance_Å": 3.15, "neighbours": 2, "J_meV": 8.2}, {"pair": "Mn4–Mn5", "distance_Å": 3.19, "neighbours": 1, "J_meV": 8.6}, {"pair": "Mn1–Mn5", "distance_Å": 3.37, "neighbours": 2, "J_meV": 5.0}, {"pair": "Mn1–Mn5", "distance_Å": 3.4, "neighbours": 2, "J_meV": 9.5}, {"pair": "Mn1–Mn5", "distance_Å": 3.76, "neighbours": 2, "J_meV": 2.7}, {"pair": "Mn1–Mn5", "distance_Å": 3.8, "neighbours": 2, "J_meV": 1.4}, {"pair": "Mn3–Mn4", "distance_Å": 3.38, "neighbours": 1, "J_meV": 13.4}, {"pair": "Mn3–Mn4", "distance_Å": 3.41, "neighbours": 1, "J_meV": 4.8}, {"pair": "Mn2–Mn4", "distance_Å": 3.4, "neighbours": 2, "J_meV": 4.1}, {"pair": "Mn2–Mn4", "distance_Å": 3.42, "neighbours": 2, "J_meV": 5.4}, {"pair": "Mn3–Mn5", "distance_Å": 3.4, "neighbours": 1, "J_meV": 3.4}, {"pair": "Mn3–Mn5", "distance_Å": 3.45, "neighbours": 1, "J_meV": 5.5}, {"pair": "Mn3–Mn5", "distance_Å": 3.75, "neighbours": 1, "J_meV": 2.5}, {"pair": "Mn3–Mn5", "distance_Å": 3.77, "neighbours": 1, "J_meV": 1.6}]}, "ground_state": {"method": "r²SCAN+U", "program": "dft", "energy_above_hull_meV_per_atom": 31, "magnetic_order": "ferromagnetic"}, "notes_on_the_results": {"notes": ["They are fitted to E = −Σ J e·e over pairs of unit vectors, so a positive J favours parallel spins. There are 21 couplings, out to 3.8 Å, which take in those of longer bonds. Of the couplings, 4 are too small to tell from none, and taken as none. The fit misses the energies by 0.38 meV per spin, where those energies span 34 meV per spin. So large a misfit could hide weak couplings that matter, so the results are rough. In this method it is a metal, whose couplings can reach much further than these cells show, so the fit is rougher than an insulator's.", "All of one atom's couplings add up to: Mn1 +53.5, Mn2 +41.4, Mn3 +50.6, Mn4 +45.3, Mn5 +56.1 meV.", "In the model this order is stable against every small turn, so no spiral, canting or other order lies lower.", "The magnons are from linear spin-wave theory without anisotropy. Their stiffness is the geometric mean of three principal values that run from 30 to 66 meV Å². The higher magnons would be broadened by the electrons' spin flips.", "The remaining notes are on the crystal's structure and ground state.", "Another structure of this formula, one from the Materials Project in space group Cmmm, lies 18 meV per atom below the crystal."]}, "run_times": {"this_property": ["r²SCAN+U single point, 35 runs (spin-polarised): from 18 s (24 atoms, 144 k-points) to 4.3 min (48 atoms, 72 k-points) on 16 vCPUs, summing to 36 min.", "UppASD, classical Heisenberg Monte Carlo temperature scan with the model's ground state and spin waves (8 spins and 32 couplings per cell, supercells of some thousands of spins): 13 s on 16 vCPUs (Intel Xeon).", "Together these used 9.6 vCPU-hours."]}}